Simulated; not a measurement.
{"formula": "Bi4NiS7", "space_group": "C2/m", "property": "electric field gradients and quadrupole couplings", "method": {"name": "r²SCAN", "program": "our DFT code", "known_error": "In our tests on 74 crystals, none a known magnet or with a U, 83 quadrupole couplings lay typically 10% from the measured ones, but small ones can be far off, and in four salts with nearly degenerate d orbitals Fe's Mössbauer splittings were mostly 1.6 to 3 times too large."}, "notes": ["The gradients are for atoms at rest. Vzz is the tensor's principal value of largest size. A coupling is the size of eQVzz/h, for the isotope's tabulated quadrupole moment Q (Stone, IAEA, INDC(NDS)-0833, 2021, and for Bi arXiv:2503.19488). A site's number counts its element's sites in the structure's order. The gradients are calculated with harder PAW data than usual, which can change the gradients at elements other than Bi by about a tenth.", "Spin–orbit coupling is left out, which can move the gradients at and beside Bi. In our tests it moved some heavy elements' by next to nothing, and Bi's in Bi₂Se₃ by over half.", "The gradient at Ni is less sure than the known error says. In our repeats of gradients over 0.3 × 10²¹ V/m² that passed our other checks, our DFT code's and VASP's sizes differed by over a quarter at 17 of 48 sites of Ni and 12 of 44 of Ir, against 4% of all others.", "The gradients are those of the magnetic state, whose order, uneven filling of the orbitals or slight distortion can give a site a gradient or an asymmetry that the structure's symmetry forbids. Where it makes a site's atoms differ, the largest is given. An NQR line leaves out the hyperfine field of that order, which would split it.", "The remaining notes are on the crystal's structure and ground state.", "Without spin–orbit coupling, the gap in r²SCAN of a compound of Pb, Bi or Po can be far wider than the real one, as it is in PbTe and Bi₂Te₃.", "With spin–orbit coupling a gap in r²SCAN is usually too narrow, so it needn't be nearer the real one than the gap without.", "r²SCAN can choose the wrong magnetic order, or give one to a crystal that really has none."], "structure": {"cell": {"a": 12.629, "b": 3.948, "c": 11.958, "beta": 104.12}, "sites": [["Bi", "4i", 0.12, 0, 0.4208], ["Bi", "4i", 0.3201, 0, 0.1583], ["Ni", "2a", 0, 0, 0], ["S", "2d", 0, 0.5, 0.5], ["S", "4i", 0.0289, 0, 0.8138], ["S", "4i", 0.2503, 0, 0.6388], ["S", "4i", 0.3594, 0, 0.9538]], "relaxed_in": "r²SCAN", "starting_structure": "a guess, made by putting other elements into another crystal's structure, and relaxing or resizing it with learned potentials"}, "values": {"sites": {"Bi1": {"Vzz_1e21_V_per_m2": 6.24, "asymmetry": 0.01, "Vzz_axis": "at 17° to its shortest bond (to S)", "isotope": "209Bi", "quadrupole_coupling_size_MHz": 63.7, "highest_NQR_line_MHz": 10.6}, "Bi2": {"Vzz_1e21_V_per_m2": -34.8, "asymmetry": 0.17, "Vzz_axis": "at 19° to its shortest bond (to S)", "isotope": "209Bi", "quadrupole_coupling_size_MHz": 355, "highest_NQR_line_MHz": 59.1}, "Ni": {"Vzz_1e21_V_per_m2": -8.51, "asymmetry": 0.02, "isotope": "61Ni", "quadrupole_coupling_size_MHz": 33.3, "highest_NQR_line_MHz": 16.7}, "S1": {"Vzz_1e21_V_per_m2": -11.5, "asymmetry": 0.04, "isotope": "33S", "quadrupole_coupling_size_MHz": 19.2, "highest_NQR_line_MHz": 9.61}, "S2": {"Vzz_1e21_V_per_m2": -3.58, "asymmetry": 0.06, "isotope": "33S", "quadrupole_coupling_size_MHz": 6.0, "highest_NQR_line_MHz": 3.0}, "S3": {"Vzz_1e21_V_per_m2": 1.55, "asymmetry": 0.7, "isotope": "33S", "quadrupole_coupling_size_MHz": 2.6, "highest_NQR_line_MHz": 1.4}, "S4": {"Vzz_1e21_V_per_m2": 4.2, "asymmetry": 0.02, "isotope": "33S", "quadrupole_coupling_size_MHz": 7.06, "highest_NQR_line_MHz": 3.53}}}, "ground_state": {"method": "r²SCAN", "program": "our DFT code", "energy_above_hull_meV_per_atom": 28, "magnetic_order": "antiferromagnetic"}, "notes_on_the_results": {"notes": ["By Löwdin's projections, Bi1's p orbital along the axis of Vzz holds 0.71 electrons, and the two across it 0.72 each on average; Bi2's p orbital along the axis of Vzz holds 0.79 electrons, and the two across it 0.70 each on average. These counts move charge from anions to cations, so they compare only between sites with like neighbours, and to about 0.03 electron. In our tests an imbalance of under 0.2 electron followed the gradient poorly."]}, "run_times": {"this_property": ["Our DFT code, r²SCAN single point with electric field gradients (24 atoms, 80 k-points, spin-polarised, 800 eV cutoff): 2.3 min on 16 vCPUs (AMD EPYC).", "Our DFT code, r²SCAN single point (24 atoms, 80 k-points, spin-polarised): 44 s on 16 vCPUs (AMD EPYC).", "Together these used 49 vCPU-minutes."]}}